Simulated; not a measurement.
{"formula": "Mg2HgZnS4", "space_group": "I-42m", "property": "point defect", "of": {"defect": "Li on Zn's site"}, "method": {"name": "DD-RSH-CAM supercell at one k-point, with the atoms held where r²SCAN left them after a search in PBEsol, and corrected for its size", "program": "VASP 6.6.1, with our DFT code for the band gap and the permittivities, and pydefect 0.10.1 for the correction", "known_error": "Four deep acceptors' levels were 0.4 to 1.2 eV deeper than measured."}, "notes": ["Charges from +1 to −1 were calculated, in a supercell of 48 atoms whose images lie 10.6 Å apart. There, at one mean-value k-point, away from Γ, VASP relaxed nine defect structures with PBEsol, and then, with r²SCAN, the best at each charge that the defect held. A relaxation stops, often at its first step in the second functional, once it is predicted to gain under 4 meV more in the first or 8 meV in the second, and that gain is counted. One that runs out of steps may have up to 50 meV left. The size correction (after Kumagai and Oba) uses a static permittivity of 9.2 to 9.3 by axis.", "VASP then ran DD-RSH-CAM on three of the defect's structures and on the perfect cell, with the atoms held. Those are the states that were stable in r²SCAN or might become so, and the hybrid hasn't tested any other charge. The valence-band top is the perfect cell's highest level, moved by r²SCAN's step from its k-point to the true top, and the gap of 3.5 eV is DD-RSH-CAM's by our DFT code. These values leave out spin–orbit coupling, which hardly changes the ground state's gap. DD-RSH-CAM's share of exact exchange falls from 100% at short range to 20% at long range, which is the inverse of the crystal's electronic permittivity, and is half way between at 0.4 Å.", "This Li has no valence electron left to give once the defect's charge is −1, so at +1 the further holes are on the host's atoms. Only the nearest neighbours are listed, so longer bonds may be left out.", "The remaining notes are on the crystal's structure and ground state.", "The gap in r²SCAN is typically 20 to 30% too narrow, by our tests."], "structure": {"cell": {"a": 5.691, "c": 11.155}, "sites": [["Mg", "4d", 0, 0.5, 0.25], ["Hg", "2a", 0, 0, 0], ["Zn", "2b", 0, 0, 0.5], ["S", "8i", 0.2326, 0.2326, 0.374]], "relaxed_in": "r²SCAN", "starting_structure": "a calculated one from the Alexandria database"}, "values": {"host_band_gap_eV": 3.52, "stable_charges": [1, -1], "transition_levels": [{"charges": "+1/-1", "above_valence_band_eV": 1.26, "below_conduction_band_eV": 2.26}]}, "ground_state": {"method": "r²SCAN", "program": "our DFT code", "energy_above_hull_meV_per_atom": 29, "magnetic_order": "none"}, "notes_on_the_results": {"notes": ["As the Fermi level rises through the gap, the defect's charge goes from +1 to −1. (+1/−1) lies 1.26 eV above the valence-band top and 2.26 eV below the conduction-band bottom. It takes more than one electron at once (negative U), and there the charge 0 lies 0.60 eV higher.", "Counting from the valence-band top, the study from r²SCAN's energies, in HSE06's gap of 2.8 eV, has (+1/−1) at 0.76 eV. That puts (+1/−1) 2.03 eV below HSE06's conduction-band bottom.", "At a charge of −1, it has 4 S at 2.40 Å, where Zn had 4 S at 2.34 Å. At a charge of +1, it has 4 S at 2.29 to 2.41 Å, where Zn had 4 S at 2.34 Å, and lies 0.4 Å off the site, and 2 S atoms have moved 0.9 Å off their sites, and two S have formed a bond of 2.12 Å."]}, "run_times": {"this_property": ["Our DFT code, r²SCAN DFPT permittivity and Born charges with their ground state (8 atoms, 75 k-points, further k-points of its own for the field's response): 35 s on 4 vCPUs (AMD EPYC).", "Our DFT code, RPA@r²SCAN dielectric matrix at one q-point with its ground state (8 atoms, 4 k-points, 754 empty bands, 150 eV screening cutoff): 17 s on 16 vCPUs (AMD EPYC).", "Our DFT code, DD-RSH-CAM single point (8 atoms, 75 k-points): 33 s on 16 vCPUs (AMD EPYC).", "Our DFT code, r²SCAN single point (8 atoms, 75 k-points): 4 s on 4 vCPUs (AMD EPYC).", "Our DFT code, HSE06 single point (8 atoms, 75 k-points): 25 s on 16 vCPUs (AMD EPYC).", "Our DFT code, r²SCAN single point with band energies (8 atoms, 5×5×5 k-mesh, bands at 4 k-points): 6 s on 4 vCPUs (AMD EPYC).", "Our DFT code, r²SCAN DFPT Γ-point phonons, permittivity and Born charges with their ground state (8 atoms, 75 k-points, further k-points of its own for the field's response): 23 s on 16 vCPUs (AMD EPYC).", "pydefect, finite-size charge corrections, 14 runs: 1 to 3 s each on 4 vCPUs, summing to 31 s.", "Its runs, timed or not, include those on the perfect crystal, and the semilocal search for the defect's structures."]}}